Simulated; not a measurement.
{"what": "The passage of one Ag atom through monolayer 1H-MoS₂ with two S vacancies, one in each face and as close as they can be.", "series": ["Metals through monolayer 1H-MoS₂ with two S vacancies, one in each face and as close as they can be (the metal changes)", "Ag through monolayer 1H-MoS₂ with two S vacancies, one in each face and as close as they can be, under biaxial tension (the strain changes)", "Ag through openings in monolayer 1H-MoS₂ (the opening changes)", "Ag through sheets with two chalcogen vacancies, one in each face and as close as they can be (the sheet changes)"], "method": "Plane-wave PAW DFT in our DFT code, with a smooth cutoff about 450 eV, Gaussian smearing of 0.01 eV, a dipole correction and a search for lower electronic states at each minimum and top. Structures, and every value that names no other method, are from r²SCAN+rVV10 on Γ alone, at its own lattice constant. The values of HSE06+rVV10, rev-vdW-DF2, RPBE are single points at those structures, and not their own minima or saddles. HSE06's rVV10 has our DFT code's own fitted damping. RPBE has no dispersion. Each value under energies includes the change that r²SCAN+rVV10 gave on a Γ-centred 3×3 k-mesh. The periodic cell is neutral, with one guest, and the sheet free-standing, with no substrate, metal film or field. Energies are static, with no zero-point or thermal terms, and with collinear spin and no spin–orbit coupling.", "search": "The learned potential PET-MAD-S 1.6 proposed the structures: it dropped the atom on up to ten spots of each face (or of one, where they're alike) and put it at 16 random places in the sheet, all within 2.4 Å of the defect's middle, and relaxed 10 ways through, of which 2 had their minima relaxed in DFT. The minima and tops given here were then relaxed in r²SCAN+rVV10, with every atom free and the cell fixed, the tops by a climbing elastic band. The atom was also dropped into the widest channel in r²SCAN+rVV10 itself. The path is the lowest over all those hops, which may be joined through copies by symmetry. Hops that looked far lower than the highest weren't climbed. No path was tried on which the atom stays behind in place of one of the sheet's, so a lower route may exist.", "lab_check": "The barriers are unchecked, as we found no measured one for a metal's passage through a known opening. Against related measurements, mostly on supported sheets or bulk crystals, r²SCAN+rVV10 missed two of our marks. Taking a top under the free atom's energy plus 0.3 eV as passable, it gave 4 of 5 reported outcomes (3 of them inferred with DFT's help), but not the only one that was blocked, Au at bilayer silica. For K on graphene it gave a binding 46% (0.46 eV) stronger, and a height just over 7% lower, than those on graphite, against marks of 25% and 7%. It met our marks on 6 bond lengths in graphene's holes (1.2% off on average; 4 are EXAFS fits of N-doped carbon powders) and on adatoms' sites and magnetism (5 of 6 right, but not Co's site).", "known_errors": "The search can miss a lower path or minimum. A second one, with other random starts and twice the effort, moved 5 of 58 random cases' barriers by over 0.1 eV: one down by 0.4 eV (53%), and four up by 8 to 14%. Another learned potential led DFT to a barrier over 0.1 eV lower in 2 of 27 (by 4 to 5%), and to such a deeper minimum in 1 of 28 (by 7% of its binding). Cells about twice as large moved 10 barriers by 0.05 eV on average (1.5% of their mean, but 45% of the smallest), and their binding energies by up to 7%, though the cases that depend most on the k-mesh weren't among them. In 4 cases VASP, on the same structures, differed by up to 0.02 eV in the barrier (at most 8%) and up to 0.13 eV in the binding energy (29% of that one).", "definitions": "A minimum counts if the guest has pulled none of the sheet's atoms from its place and lies within 3.2 Å of the defect's axis, or else only where no other was found. A landing is the lowest such one that an atom dropped from that side relaxed into, which can lie within the sheet, or at which the proposed paths stopped at over 2.1 Å from the middle on that side, if the way from there has the same top. A barrier is the path's top over that landing, so it leaves out the energy to get away again afterwards. The binding energy is the free atom's and the empty sheet's, less that of the deepest minimum that counts, which needn't lie on the path. A height is over the sheet's middle plane, as that lies about the atom. The solid metal is fcc Ag.", "empty_sheet": {"cell": "Mo27S52", "unstrained_lattice_constant_A": 3.172, "faces_are_alike": true, "widest_straight_channel_radius_to_the_nuclei_A": 1.73, "cell_moment_muB": {"r²SCAN+rVV10": 0.0, "HSE06+rVV10": 0.0, "rev-vdW-DF2": 0.0, "RPBE": 0.0}, "highest_filled_and_lowest_empty_level_from_the_upper_vacuum_eV": {"r²SCAN+rVV10": [-6.07, -4.88], "HSE06+rVV10": [-6.38, -4.7]}, "about": "This is the lowest form that was found from starts near the plain cut. One whose atoms have hopped to other sites could be lower.", "largest_move_as_the_opening_relaxed_A": 0.18}, "free_atom_moment_muB": {"r²SCAN+rVV10": 1.0, "HSE06+rVV10": 1.0, "rev-vdW-DF2": 1.0, "RPBE": 1.0}, "energies": {"barrier_from_above_eV": {"r²SCAN+rVV10": 4.27, "HSE06+rVV10": 4.0, "rev-vdW-DF2": 4.21, "RPBE": 4.63}, "binding_energy_eV": {"r²SCAN+rVV10": 2.54, "HSE06+rVV10": 2.6, "rev-vdW-DF2": 2.13, "RPBE": 1.37}, "top_over_the_free_atom_eV": {"r²SCAN+rVV10": 1.73, "HSE06+rVV10": 1.4, "rev-vdW-DF2": 2.08, "RPBE": 3.27}, "deepest_minimum_over_the_solid_metal_eV": {"r²SCAN+rVV10": 0.63}, "top_over_the_solid_metal_eV": {"r²SCAN+rVV10": 4.9}, "deepest_minimum_over_an_adatom_on_the_perfect_sheet_eV": {"r²SCAN+rVV10": -1.67, "HSE06+rVV10": -1.88, "rev-vdW-DF2": -1.42, "RPBE": -1.21}, "top_over_an_adatom_on_the_perfect_sheet_eV": {"r²SCAN+rVV10": 2.6, "HSE06+rVV10": 2.12, "rev-vdW-DF2": 2.79, "RPBE": 3.42}}, "agreement": {"barrier_from_above": "The 4 functionals span 0.63 eV (15% of r²SCAN+rVV10's value), and agree on the sign.", "binding_energy": "The 4 functionals span 1.23 eV (48% of r²SCAN+rVV10's value), and agree on the sign.", "top_over_the_free_atom": "The 4 functionals span 1.87 eV (108% of r²SCAN+rVV10's value), and agree on the sign."}, "rates": {"about": "log₁₀ of the passages a second of an atom at the upper landing, by Arrhenius's law with an assumed, and not calculated, attempt frequency of 10¹³ per second. It leaves out getting away on the far side, and the atom's leaving by easier ways.", "at_100_C": {"r²SCAN+rVV10": -44.7, "HSE06+rVV10": -41.0, "rev-vdW-DF2": -43.9, "RPBE": -49.5, "spread_in_decades": 8.5}, "at_400_C": {"r²SCAN+rVV10": -19.0, "HSE06+rVV10": -16.9, "rev-vdW-DF2": -18.5, "RPBE": -21.7, "spread_in_decades": 4.7}}, "landing_from_above": {"height_A": 2.23, "nearest_neighbours_A": {"Mo": [2.79, 2.81, 2.81]}, "guest_hirshfeld_moment_muB": 0.02, "guest_bader_charge_e": 0.18, "largest_move_of_a_sheet_atom_A": 0.11, "cell_moment_muB": {"r²SCAN+rVV10": 1.0, "HSE06+rVV10": 1.0, "rev-vdW-DF2": 1.0, "RPBE": 1.0}, "highest_filled_and_lowest_empty_level_from_the_upper_vacuum_eV": {"r²SCAN+rVV10": [-5.06, -4.5], "HSE06+rVV10": [-5.47, -4.33]}}, "top_of_the_path": {"height_A": 0.0, "nearest_neighbours_A": {"Mo": [2.5, 2.5, 2.51]}, "guest_hirshfeld_moment_muB": 0.09, "guest_bader_charge_e": -0.29, "sheet_bonds_made": ["Mo–S from 4.14 to 2.54 Å", "Mo–S from 4.14 to 2.54 Å"], "largest_move_of_a_sheet_atom_A": 1.62, "cell_moment_muB": {"r²SCAN+rVV10": 1.0, "HSE06+rVV10": 1.0, "rev-vdW-DF2": 1.0, "RPBE": 1.0}, "highest_filled_and_lowest_empty_level_from_the_upper_vacuum_eV": {"r²SCAN+rVV10": [-5.59, -5.0], "HSE06+rVV10": [-5.85, -4.82]}, "energy_of_bending_the_sheet_alone_eV": 4.77}, "path": {"about": "From above to below, in r²SCAN+rVV10, without the finer mesh. Energies count from the landing from above, and the images' include the smearing's entropy.", "steps": [{"minimum_eV": 0.0, "height_A": 2.23, "nearest_neighbours_A": {"Mo": [2.79, 2.81, 2.81]}}, {"hop": "climbed", "top_eV": 4.26, "images_height_A": [2.23, 1.89, 1.58, 1.0, 0.0, -0.93, -1.67, -1.88, -2.23], "images_eV": [0.0, 1.17, 3.18, 3.38, 4.26, 3.45, 3.16, 1.48, 0.0], "images_cell_moment_muB": [1.0, 1.0, 1.0, 1.0, 1.0, 1.0, 1.0, 1.0, 1.0]}, {"minimum_eV": 0.0, "height_A": -2.23, "nearest_neighbours_A": {"Mo": [2.79, 2.81, 2.81]}}], "crosses_this_far_from_the_axis_A": 0.8, "higher_paths_tops_eV": [5.05]}, "structures": {"about": "Cartesian positions in Å, from r²SCAN+rVV10, of the guest and of 24 of the sheet's atoms about its way.", "cell": [[14.276, 8.242, 0.0], [-14.276, 8.242, 0.0], [0.0, 0.0, 17.0]], "empty": ["Mo 3.12 -1.80 0.00", "Mo 1.43 0.82 0.00", "S 3.05 0.02 1.55", "S 3.05 0.02 -1.55", "Mo 4.71 0.92 0.00", "Mo -1.43 0.82 0.00", "Mo -3.15 3.62 0.00", "S -1.54 2.63 1.55", "S -1.54 2.63 -1.55", "Mo 0.00 3.60 0.00", "S 1.54 2.63 1.55", "S 1.54 2.63 -1.55", "Mo 3.15 3.62 0.00", "Mo -1.56 -4.54 0.00", "Mo -3.12 -1.80 0.00", "S -1.51 -2.65 1.55", "S -1.51 -2.65 -1.55", "Mo 1.56 -4.54 0.00", "Mo 0.00 -1.65 0.00", "S 1.51 -2.65 1.55", "S 1.51 -2.65 -1.55", "Mo -4.71 0.92 0.00", "S -3.05 0.02 1.55", "S -3.05 0.02 -1.55"], "landing_from_above": ["Ag 0.00 0.04 2.24", "Mo 3.15 -1.80 0.01", "Mo 1.53 0.80 0.01", "S 3.13 0.01 1.58", "S 3.11 0.00 -1.56", "Mo 4.74 0.91 0.00", "Mo -1.54 0.81 0.01", "Mo -3.16 3.63 0.00", "S -1.56 2.65 1.55", "S -1.55 2.64 -1.54", "Mo 0.00 3.61 0.01", "S 1.56 2.65 1.55", "S 1.55 2.64 -1.54", "Mo 3.16 3.63 0.00", "Mo -1.56 -4.54 0.00", "Mo -3.15 -1.80 0.01", "S -1.54 -2.66 1.56", "S -1.52 -2.64 -1.54", "Mo 1.56 -4.54 0.00", "Mo 0.00 -1.66 0.02", "S 1.54 -2.66 1.56", "S 1.52 -2.64 -1.54", "Mo -4.74 0.92 0.00", "S -3.13 0.01 1.58", "S -3.11 0.00 -1.56"], "top_of_the_path": ["Ag -0.65 0.38 0.00", "Mo 3.19 -1.84 0.00", "Mo 1.79 0.91 0.00", "S 3.21 -0.03 1.59", "S 3.21 -0.03 -1.59", "Mo 4.81 0.85 0.00", "Mo -2.83 1.63 0.00", "Mo -3.08 4.07 0.00", "S -1.59 2.92 1.59", "S -1.59 2.92 -1.59", "Mo 0.08 3.65 0.00", "S 1.62 2.70 1.57", "S 1.62 2.70 -1.57", "Mo 3.19 3.64 0.00", "Mo -1.56 -4.58 0.00", "Mo -3.12 -1.89 0.00", "S -1.52 -2.75 1.57", "S -1.52 -2.75 -1.57", "Mo 1.66 -4.59 0.00", "Mo 0.10 -2.00 0.00", "S 1.64 -2.77 1.59", "S 1.64 -2.77 -1.59", "Mo -5.07 0.63 0.00", "S -3.33 -0.08 1.59", "S -3.33 -0.08 -1.59"]}, "run_times": ["relaxation with r²SCAN+rVV10 in our DFT code (3 atoms): 6 s on 8 vCPUs (AMD EPYC).", "starting structures, relaxed by the learned potential PET-MAD-S 1.6 (79 atoms): 47 s on 4 vCPUs (AMD EPYC).", "r²SCAN+rVV10 relaxations in our DFT code, with searches for lower electronic states, 17 runs (79 to 80 atoms): 88 to 264 s each on 16 vCPUs (AMD EPYC).", "a search for resting places and paths, by the learned potential PET-MAD-S 1.6 (80 atoms): 1,060 s on 8 vCPUs (AMD EPYC).", "r²SCAN+rVV10 climbing elastic band in our DFT code, with a search for lower electronic states at its top, 2 runs (80 atoms): 999 to 1,605 s each on 16 vCPUs (AMD EPYC).", "single points in our DFT code, with searches for lower electronic states, by r²SCAN+rVV10, rev-vdW-DF2, RPBE, 4 runs (1 to 80 atoms): 30 to 716 s each on 16 vCPUs (AMD EPYC).", "HSE06+rVV10 single point in our DFT code, started from r²SCAN+rVV10's, with searches for lower electronic states, 2 runs (80 atoms): 37 to 62 s each on one H200.", "single points in our DFT code, with searches for lower electronic states, by r²SCAN+rVV10 (79 atoms): 496 s on 16 vCPUs (AMD EPYC).", "HSE06+rVV10 single point in our DFT code, started from r²SCAN+rVV10's, with searches for lower electronic states, 2 runs (1 to 79 atoms): 14 to 34 s each on one H100.", "r²SCAN+rVV10 relaxation of the solid metal in our DFT code (1 atoms): 7 s on 8 vCPUs (AMD EPYC)."]}